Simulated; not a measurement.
{"formula": "In3SbTe2", "space_group": "Immm", "property": "optical response and colour of a metal", "method": {"name": "r²SCAN+rVV10", "program": "dft", "known_error": "In our tests on 21 metals, its reflectance near 633 nm missed the measured one by 4 percentage points in the median, but by 19 to 28 in copper, TiN and AuAl₂, and in an earlier test by 38 in VN."}, "notes": ["The spectrum is that of independent particles, without local fields or spin–orbit coupling. The free electrons' damping isn't calculated, but taken as 0.1 eV. The transitions between bands are smeared by 0.1 eV, and their lifetimes, which would smooth peaks and dips, are left out.", "A reflectance is a flat surface's at normal incidence, and the colour is that of its mirror reflection in daylight. They and ε are means over polarisations. The film is free-standing and has that mean ε, and the sunlight is AM1.5G. The sphere is far smaller than the wavelength, and a value for a range is a mean over photon energy.", "The lowest plasmon is taken as the first energy at which ε₁ rises through zero with an ε₂ under 2, or under 5 if that zero is sharp. The strongest peak of energy loss can lie far higher. Over 8 eV ε₁ often grazes zero, so the plasmon can be many eV wide, and another zero could have counted. Its energy hasn't been tested against measurement."], "caution": "The crystal's structure or ground state is in some doubt; see the notes after the results.", "values": {"unscreened_plasma_energy_of_free_electrons_eV": 5.85, "least_unscreened_plasma_energy_over_polarisations_eV": 5.5, "polarisation_of_plasmon_and_onset": "along b", "lowest_plasmon_eV": 14.1, "interband_onset_eV": null, "reflectance_percent": {"450 nm": 62, "550 nm": 57, "633 nm": 49, "650 nm": 47}, "permittivity_at_633_nm": {"ε1": 14, "ε2": 20}, "interband_ε2": {"0.5 eV": 34, "0.75 eV": 11, "1 eV": 6.6, "1.25 eV": 6.6, "1.5 eV": 8.4, "2 eV": 22, "3 eV": 16, "5 eV": 5.9}, "colour_CIELAB": {"L*": 80, "a*": -4, "b*": -5, "C*": 6}, "sunlight_absorbed_by_an_opaque_piece_percent": 41, "daylight_through_a_10_nm_film_percent": 15, "width_of_hyperbolic_range_eV": 0.0, "absorption_of_a_small_sphere_in_water_um2_per_um3": {"400 to 700 nm": 11, "700 to 1350 nm": 9.0}, "mean_interband_ε2_from_800_to_2500_nm": 11}, "structure": {"cell": {"a": 4.344, "b": 6.1, "c": 13.062}, "sites": [["In", "2a", 0, 0, 0], ["In", "4i", 0, 0, 0.3413], ["Sb", "2d", 0.5, 0, 0.5], ["Te", "4j", 0.5, 0, 0.1718]], "relaxed_in": "r²SCAN+rVV10", "starting_structure": "a calculated one from the Materials Project"}, "ground_state": {"method": "r²SCAN+rVV10", "program": "dft", "energy_above_hull_meV_per_atom": 43, "magnetic_order": "none"}, "notes_on_the_results": {"notes": ["The free electrons' plasma energy is 5.85 eV (5.8 along a, 6.2 along b and 5.5 along c). The plasmon is given for light polarised along b, where the crystal conducts best. That polarisation's ε₁ first rises through zero at 1.39 eV, but with an ε₂ of 8.4 that is too damped to count as a plasmon. The lowest zero that is sharp, or has little loss, is the plasmon at 14.10 eV.", "Up to 8 eV, the mean ε₂ of the transitions between bands has local peaks of 29 at 2.3 eV and 5.0 at 6.5 eV. For light polarised along b, the ε₂ of the transitions between bands is already over 1 at 0.3 eV, the lowest energy that is looked at, so no onset is given. A clear window, in which it stays under 1 just above the plasmon, is looked for only where the plasmon lies under 5 eV.", "At 633 nm, depending on the polarisation, it reflects 48% along a, 49% along b and 50% along c, a contrast of 3 points by the unrounded values.", "Between 0.5 and 5 eV, a small sphere of it in water absorbs with its most prominent peak at 1.31 eV, where its cross-section for each volume is 17 μm² per μm³ and ε is −3.1 + 8.1i for the polarisation that absorbs most. By 5 eV that cross-section has risen further, to 90. The sphere's plasmon needs ε₁ near −3.5 and a small ε₂.", "The remaining notes are on the crystal's structure and ground state.", "Learned potentials relaxed some other structures of this formula and put them higher, and DFT didn't calculate them, so one may still be lower."]}, "run_times": {"this_property": ["r²SCAN+rVV10 single point with independent-particle optics (6 atoms, 360 k-points, 48 empty bands): 15 min on 4 vCPUs (AMD EPYC)."]}}